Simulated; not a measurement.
{"formula": "La2YIr", "space_group": "Pnma", "property": "relaxed structure and formation energy", "method": {"name": "r²SCAN", "program": "our DFT code", "known_error": "On alloys and other crystals with few anions or none in our tests, it missed measured formation enthalpies by 0.05 eV per atom and volumes by 1.5% on average. Its competing phases and elements may have used any of our builds. Put on one zero, their energies agreed within 0.13 meV per atom in nine of ten, but about one magnetic run in fifty ended in another state."}, "notes": ["A learned potential took the relaxation's first steps, and DFT finished it. No distortion of lower symmetry was looked for, except any that an order of spins or orbitals brings, so the crystal may be unstable against one.", "The values with spin–orbit coupling rest on a further run, with no atom moved and the spins started along c. All the others leave it out. In our tests on six compounds, our DFT code and VASP differed by 0.01 eV per atom on average in the coupling's effect on the formation energy.", "The hull is built from a list of measured and predicted phases of these elements, in the same method. Most of those were relaxed by a learned potential and then loosely by DFT, which in a few left the potential's cell as it was.", "In our tests the cohesive energies of 22 transition metals missed by 0.4 eV per atom on average, and a compound carries its elements' errors in proportion.", "The states at the Fermi level are averaged over about 0.1 eV.", "The formation energy is relative to double hcp La, hcp Y (ferromagnetic in r²SCAN, unlike the real metal; the moments lower that metal by about 40 meV per Y atom) and fcc Ir.", "Our list of phases has no other structure of this formula, so none was compared."], "caution": "Some of these results are doubtful; see the notes after them.", "structure": {"cell": {"a": 7.351, "b": 10.244, "c": 6.459}, "sites": [["La", "8d", 0.1703, 0.0696, 0.1779], ["Y", "4c", 0.0425, 0.25, 0.6602], ["Ir", "4c", 0.376, 0.25, 0.4432]], "relaxed_in": "r²SCAN", "before_relaxation": {"source": "a calculated one from the Alexandria database", "space_group": "Pnma", "cell": {"a": 7.378, "b": 10.125, "c": 6.435}, "sites": [["La", "8d", 0.1746, 0.0671, 0.1738], ["Y", "4c", 0.0381, 0.25, 0.6551], ["Ir", "4c", 0.3767, 0.25, 0.4403]]}}, "values": {"formation_energy_eV_per_atom": -0.532, "energy_above_hull_meV_per_atom": 29, "cohesive_energy_eV_per_atom": 5.31, "band_gap_eV": 0.0, "states_at_fermi_level_per_eV_per_atom": 0.9, "unenhanced_sommerfeld_coefficient_mJ_per_K2_per_mol_of_atoms": 2.11, "density_g_per_cm3": 7.63, "volume_Å3_per_atom": 30.4, "magnetic_order": "ferromagnetic", "kind_of_order_is_decided_in_this_method": false, "net_moment_μB_per_formula_unit": 0.45, "formation_energy_with_spin_orbit_eV_per_atom": -0.521, "band_gap_with_spin_orbit_eV": 0.0, "states_at_fermi_level_with_spin_orbit_per_eV_per_atom": 0.87, "dimensions_of_bonding": 3, "is_polar": false, "nearest_neighbours_Å": {"Y–Ir": 2.82, "La–Ir": 2.94}, "neighbours": {"La": "3 Ir (1 at 2.94, 1 at 2.95 and 1 at 3.62 Å, the nearest two 98° apart), 6 La at 3.69 to 3.79 Å and 2 Y at 3.74 and 3.78 Å", "Y": "2 Ir at 2.82 and 2.84 Å (145° apart) and 4 La (2 at 3.74 and 2 at 3.78 Å)", "Ir": "2 Y at 2.82 and 2.84 Å and 6 La (2 at 2.94, 2 at 2.95 and 2 at 3.62 Å)"}, "shortest_distances_of_other_pairs_Å": {"Y–Y": 3.85}, "lowest_mixture_of_other_formulas": [{"formula": "La3Ir", "space_group": "Pnma", "share_of_atoms": 0.6, "formation_energy_eV_per_atom": -0.535, "structure_is_from": "the Materials Project"}, {"formula": "Y5Ir2", "space_group": "C2/c", "share_of_atoms": 0.35, "formation_energy_eV_per_atom": -0.685, "structure_is_from": "the Materials Project"}, {"formula": "La", "share_of_atoms": 0.05}], "energy_above_that_mixture_meV_per_atom": 29}, "notes_on_the_results": {"notes": ["The magnetic order is undecided, since a rougher run with opposed spins, which are slight within the atomic spheres, ended near or below parallel spins and wasn't followed up. DFT often gives a metal weak moments that the real one lacks, so this one's may not be real."]}, "run_times": {"relaxation_and_ground_state": ["The learned potential PET-MAD, first guess at the structure, which DFT may not use (16 atoms): 11 s on 4 vCPUs (Intel Xeon).", "Our DFT code, r²SCAN single point, 2 runs (16 atoms): 17 s (72 k-points, light settings) and 55 s (24 k-points, spin-polarised) on 4 vCPUs (AMD EPYC).", "Our DFT code, r²SCAN single point, 11 runs (16 atoms): from 17 s to 73 s (both of those: 72 k-points, spin-polarised, light settings) on 16 vCPUs (AMD EPYC), summing to 6.9 min.", "Our DFT code, r²SCAN relaxation, 2 runs (16 atoms, 7 steps): 77 s (200 k-points) and 85 s (90 k-points, spin-polarised) on 16 vCPUs.", "Our DFT code, r²SCAN single point with band energies (16 atoms, 200 k-points, bands at 114 k-points, spin-polarised): 1.7 min on 16 vCPUs (AMD EPYC).", "Our DFT code, r²SCAN single point with density of states (16 atoms, 54 k-points, 432-point k-mesh for the density of states, spin-polarised): 59 s on 16 vCPUs (AMD EPYC).", "Our DFT code, r²SCAN+SOC single point with density of states (16 atoms, 54 k-points, 432-point k-mesh for the density of states): 3.3 min on 16 vCPUs (AMD EPYC).", "Together these used 4.3 vCPU-hours."]}}